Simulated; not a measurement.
{"material": "amorphous La₃₁Ti₃₀Ta₂₈W₁₁ oxide", "family": "optical oxide films and glasses", "design": {"base": "Ti", "second": "Ta", "second_percent": 28, "third": "W", "third_percent": 11, "fourth": "La", "fourth_percent": 31}, "nominal_atomic_percent": {"La": 10.02, "O": 67.69, "Ta": 9.05, "Ti": 9.69, "W": 3.55}, "method": "One cell of this glass, which learned potentials quenched from the melt and DFT then relaxed. One cell's values scatter about the glass's. Springs kept the hot anions from pairing. So fast a quench leaves more disorder than a real glass has, and the composition may really crystallise or unmix. VASP then calculated the cells in r²SCAN+rVV10 at one k-point, without spin. A cell counts as relaxed if no force is over 0.15 eV/Å. A learned potential proposes how the ions follow a strain or a field, and directions in which it slides are pinned. That can leave one cell's modulus a fifth too high. The moduli are Voigt's averages, an upper bound. Neighbours are counted within 1.32 times the cation's usual distance to its three nearest anions, and their means are over the cations. The mean bond length averages each kind of bond's median. The formation energy is from the elements' crystals and molecules, whose runs had their own cutoff and k-meshes, with no correction. The electrons' responses are plain r²SCAN's. The spectrum is of independent electrons on a finer mesh, with the empty bands raised by HSE06's shift. Tauc's line is fitted where α is 30,000 to 200,000 per cm, and no gap is given where it ends well below the cells' lowest transitions. The index is at 633 nm, from ε∞ in a finite field, with that spectrum's dispersion.", "check_against_measurements": {"summary": "Against measurements on dense films and bulk glasses of oxides and oxynitrides, this method's mean error, and its root-mean-square error in a change, were: density 1% low and 5% (45 cases); Young's modulus 18% low and 21% (29 cases); index 1% high and 3% (34 cases); dielectric constant κ 3% low and 37% (76 cases); Tauc gap 13% low and 23% (31 cases, and 1 with no value). Over amorphous materials of all sorts, they were 1% high and 2% for 50 bond lengths, and 1% high and 13% for 53 coordination numbers. No formation energy or thermal conductivity was compared.", "properties": {"density": {"bar": "met", "least_change_taken_as_resolved": "12%"}, "Young's modulus": {"bar": "missed, with an error in a change of 21% (23% among films), against a bar of 11% and 64% for predicting no change", "least_change_taken_as_resolved": "26%"}, "refractive index": {"bar": "missed, with an error in a change of 4.1% among films, against a bar of 3.5% and 19% for predicting no change", "least_change_taken_as_resolved": "7%"}, "dielectric constant κ": {"bar": "missed, with an error in a change of 37% (45% among films), against a bar of 15% and 90% for predicting no change", "least_change_taken_as_resolved": "57%"}, "Tauc gap": {"bar": "missed, with an error in a change of 23%, against a bar of 9% and 39% for predicting no change", "least_change_taken_as_resolved": "26%"}, "mean bond length": {"bar": "missed, with an error in a change of 2.7% among films, against a bar of 2% and 22% for predicting no change", "least_change_taken_as_resolved": "4%"}, "mean coordination number": {"bar": "missed, with an error in a change of 13% (15% among films), against a bar of 10% and 69% for predicting no change", "least_change_taken_as_resolved": "17%"}}}, "known_limit": "In the comparison with measurements, five of nine films with much La or Zr had a calculated κ of 1.6 to 1.8 times the measured one, though two of LaLuO₃ had a third too little. So a rise in κ that comes from adding either may not be real.", "doubts": [], "atoms_in_the_cell": {"La": 10, "O": 69, "Ta": 10, "Ti": 10, "W": 3}, "density_g_per_cm3": 6.509, "youngs_modulus_gpa": 102.648, "mean_coordination": 6.424, "mean_bond_length_angstrom": 2.172, "formation_energy_ev_per_atom": -3.286, "static_dielectric_constant": 28.152, "refractive_index": 2.186, "tauc_gap_ev": 4.438, "bulk_modulus_gpa": 86.99, "shear_modulus_gpa": 39.379, "electronic_dielectric_constant": 4.573, "hse06_gap_between_levels_at_gamma_ev": 4.512, "failures": [], "structure_from_the_learned_potential": {"cubic_cell_side_angstrom": 11.164, "positions_angstrom": {"La": [[10.72, 2.824, 0.027], [10.897, 1.372, 7.499], [6.984, 0.142, 6.354], [5.165, 5.413, 3.102], [10.724, 5.972, 2.492], [9.518, 6.611, 8.974], [5.09, 9.309, 3.661], [10.774, 9.36, 0.625], [4.981, 1.864, 3.596], [5.042, 2.492, 0.045]], "O": [[0.487, 3.573, 9.024], [4.0, 10.995, 4.979], [4.828, 7.731, 5.468], [2.175, 9.2, 10.836], [1.757, 2.496, 1.01], [9.101, 10.31, 3.106], [9.982, 1.416, 9.647], [9.634, 6.923, 4.636], [0.119, 7.651, 10.078], [5.861, 4.699, 9.929], [3.136, 5.903, 1.807], [9.201, 4.097, 4.334], [1.408, 0.64, 9.24], [7.372, 3.667, 7.295], [10.844, 9.3, 5.051], [4.0, 0.231, 10.699], [5.138, 1.797, 6.206], [5.95, 0.737, 1.423], [1.221, 4.957, 6.431], [9.4, 7.935, 2.062], [0.255, 2.897, 5.319], [10.771, 10.082, 7.691], [3.35, 5.23, 4.815], [6.446, 3.494, 1.729], [7.502, 7.426, 8.324], [2.18, 2.438, 7.183], [7.002, 6.243, 5.954], [3.8, 4.086, 8.418], [2.159, 5.973, 8.793], [7.87, 7.523, 10.905], [3.126, 0.775, 2.423], [9.28, 1.33, 5.555], [2.935, 2.374, 4.744], [4.065, 9.446, 1.475], [4.817, 6.698, 8.169], [9.503, 4.023, 1.623], [6.606, 0.082, 3.911], [0.111, 1.531, 3.09], [1.055, 10.098, 2.631], [8.847, 4.503, 9.737], [6.688, 3.934, 4.399], [3.233, 7.834, 3.308], [7.165, 2.217, 9.987], [5.49, 8.7, 10.477], [1.136, 7.667, 1.504], [3.366, 4.276, 10.895], [1.529, 11.067, 6.202], [2.049, 9.084, 8.343], [6.936, 9.613, 1.485], [7.261, 8.166, 3.57], [0.815, 4.949, 0.621], [8.379, 0.621, 7.957], [5.537, 7.243, 1.75], [3.928, 3.494, 2.202], [0.959, 6.459, 4.419], [6.073, 9.33, 7.704], [8.815, 9.708, 9.85], [9.539, 5.251, 6.753], [1.39, 4.171, 3.083], [11.063, 7.483, 7.143], [8.381, 1.949, 2.982], [8.746, 0.554, 0.648], [7.686, 5.792, 2.38], [6.552, 10.81, 9.998], [3.332, 6.994, 10.669], [3.769, 0.069, 7.927], [0.538, 0.368, 0.559], [8.08, 9.276, 5.751], [2.155, 8.272, 5.989]], "Ta": [[8.348, 0.426, 9.824], [2.726, 10.654, 9.439], [7.883, 4.636, 5.783], [5.937, 7.579, 7.008], [3.447, 1.048, 6.31], [2.965, 7.82, 1.255], [7.419, 7.537, 1.592], [7.772, 0.226, 2.277], [8.957, 8.71, 4.265], [1.898, 4.154, 8.018]], "Ti": [[7.331, 3.827, 9.189], [10.005, 2.309, 4.319], [2.693, 6.991, 4.813], [7.042, 8.868, 9.56], [4.17, 5.5, 9.499], [1.872, 3.825, 4.795], [1.824, 7.692, 9.55], [7.984, 3.844, 2.587], [5.362, 10.247, 0.341], [10.889, 6.24, 5.92]], "W": [[2.355, 4.218, 1.299], [0.744, 9.452, 6.478], [1.359, 0.595, 2.165]]}}, "structure_relaxed_by_dft": {"cubic_cell_side_angstrom": 11.08, "positions_angstrom": {"La": [[10.86, 2.674, 0.091], [10.75, 1.472, 7.4], [6.836, 0.143, 6.317], [5.217, 5.654, 3.444], [10.608, 5.86, 2.465], [9.463, 6.486, 8.968], [4.983, 9.365, 3.596], [10.599, 9.279, 0.67], [5.058, 1.962, 3.615], [4.982, 2.477, 11.049]], "O": [[0.503, 3.696, 9.037], [4.098, 10.824, 5.165], [4.779, 7.627, 5.327], [2.14, 9.14, 10.766], [2.038, 2.417, 1.076], [8.978, 10.174, 3.169], [9.773, 1.622, 9.535], [9.423, 6.774, 4.621], [0.113, 7.58, 10.048], [5.877, 4.708, 9.77], [3.11, 5.912, 1.935], [9.206, 4.058, 4.195], [1.293, 0.887, 9.217], [7.382, 3.51, 7.121], [10.535, 9.191, 5.134], [3.939, 0.237, 10.653], [5.09, 1.857, 6.241], [5.944, 0.67, 1.389], [1.127, 4.95, 6.37], [9.244, 7.865, 2.133], [0.238, 2.816, 5.279], [10.654, 10.118, 7.715], [3.252, 5.236, 4.876], [6.5, 3.299, 1.498], [7.516, 7.379, 8.149], [2.127, 2.52, 7.077], [6.862, 6.064, 5.789], [3.765, 4.053, 8.431], [2.201, 6.059, 8.613], [7.944, 7.381, 10.765], [3.272, 0.604, 2.569], [9.139, 1.358, 5.459], [2.917, 2.279, 4.686], [4.047, 9.349, 1.403], [4.892, 6.66, 8.024], [9.491, 3.934, 1.494], [6.591, 0.113, 3.894], [0.168, 1.564, 2.934], [1.04, 10.024, 2.811], [8.76, 4.393, 9.599], [6.679, 3.845, 4.222], [3.144, 7.888, 3.309], [7.034, 2.13, 9.803], [5.563, 8.546, 10.424], [1.068, 7.62, 1.518], [3.462, 4.348, 10.909], [1.438, 11.038, 6.099], [1.916, 9.17, 8.305], [6.904, 9.492, 1.456], [7.045, 7.944, 3.474], [0.893, 4.841, 0.687], [8.363, 0.461, 7.855], [5.42, 7.102, 1.632], [4.035, 3.617, 2.379], [0.88, 6.521, 4.384], [5.986, 9.291, 7.703], [8.751, 9.617, 9.769], [9.462, 5.179, 6.704], [1.387, 4.136, 3.132], [10.961, 7.454, 7.148], [8.378, 1.902, 2.876], [8.833, 0.383, 0.628], [7.631, 5.697, 2.262], [6.485, 10.721, 9.895], [3.305, 6.952, 10.581], [3.625, 0.168, 7.977], [0.811, 0.234, 0.559], [7.607, 8.927, 5.676], [2.105, 8.297, 5.989]], "Ta": [[8.281, 0.455, 9.728], [2.54, 10.712, 9.462], [7.902, 4.54, 5.655], [5.996, 7.596, 6.829], [3.396, 1.073, 6.301], [2.914, 7.757, 1.258], [7.278, 7.441, 1.468], [7.737, 0.199, 2.233], [8.731, 8.52, 4.214], [1.89, 4.216, 7.981]], "Ti": [[7.267, 3.753, 9.014], [9.943, 2.261, 4.206], [2.615, 7.027, 4.814], [7.031, 8.792, 9.405], [4.215, 5.551, 9.397], [1.864, 3.755, 4.829], [1.792, 7.705, 9.461], [7.918, 3.799, 2.406], [5.347, 10.159, 0.285], [10.79, 6.234, 5.886]], "W": [[2.476, 4.208, 1.4], [0.645, 9.429, 6.475], [1.504, 0.525, 2.224]]}}, "run_times": ["melt and quench on the learned potential PET-MAD-S 1.6 (with VASP's single points, to correct its pressure), 6 runs (99 to 102 atoms): 10,199 to 24,884 s each on 4 vCPUs (AMD EPYC).", "r²SCAN+rVV10 relaxation in VASP, 6 runs (99 to 102 atoms): 2,415 to 6,664 s each on 16 vCPUs (AMD EPYC, Intel Xeon).", "r²SCAN response to a field in VASP, 4 runs (99 to 102 atoms): 2,622 to 5,428 s each on 16 vCPUs (AMD EPYC, Intel Xeon).", "r²SCAN+rVV10 force constants in VASP, 4 runs (99 to 102 atoms): 816 to 2,669 s each on 16 vCPUs (AMD EPYC, Intel Xeon).", "r²SCAN+rVV10 elastic constants in VASP, 6 runs (99 to 102 atoms): 1,166 to 5,712 s each on 16 vCPUs (AMD EPYC, Intel Xeon).", "HSE06 levels in VASP, 4 runs (99 to 102 atoms): 395 to 686 s each on 16 vCPUs (AMD EPYC).", "r²SCAN optical spectrum in VASP, 4 runs (99 to 102 atoms): 818 to 1,493 s each on 16 vCPUs (AMD EPYC, Intel Xeon).", "a step, with no result: 4,790 s on 16 vCPUs (Intel Xeon)."]}